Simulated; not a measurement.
{"step": "CH3CH(CH3)O* → CH3CHCH3* + O*", "face": "TiN(100)", "about": "Part of a network of reactions for the thermal atomic layer deposition of TiN on itself. The slab was cut from the crystal at rev-vdW-DF2's lattice (a = 4.230 Å), and is 6.4 Å thick, with its lowest 50% of atoms held and N and Ti outermost. In rev-vdW-DF2 it had the lowest surface energy of 6 endings with the film's own formula, of 6 low-index faces that aren't polar, each in its smallest cell. In rev-vdW-DF2's tests of this slab with Cl, CO and an adatom, a finer k-mesh than the energies' moved an energy of adsorption by up to 0.03 eV (1.4%), a wider cell (where the site was the same) by 0.010 eV (0.5%), and more held layers by 0.12 eV (6.2%), where the percentages are of those energies' mean size. Its low work function can bring the program's warning of density in the vacuum, but 7.5 Å more vacuum moved the energies of NH₃, NH₂ and Br by under 0.001 eV (0.1% of their binding). Vibrations are taken on a rigid slab, so by the reduced mass the stretch of a bond to one of its N, other than H's, can be a quarter or more too low.", "method": "Plane-wave PAW DFT in our DFT code. rev-vdW-DF2 made the structures and vibrations, from starts that learned potentials proposed, and r²SCAN+rVV10, optB88-vdW and RPBE are single points on those structures. optB88-vdW is close kin to rev-vdW-DF2, so their agreement shows little, and RPBE has no dispersion, so it binds large fragments too weakly. A star marks what is adsorbed. Each fragment is alone in its cell on a clean face, where a film that grows is crowded and rough. Energies are electronic, with no zero-point energy unless they say so. The slab is Ti48N48, with its lowest 48 atoms held, in a cell of 1.07 nm² by 25 Å, with a dipole correction. Its k-mesh is 2×2 shifted for structures and 3×3 for energies, which are extrapolated from a Gaussian smearing of 0.2 eV. Each energy had a search for lower electronic states. rev-vdW-DF2's also tested for a magnet, and the other methods have spin only where it found one. Wavenumbers are with the slab held still, so by the reduced mass the stretch of a bond to one of its atoms is too low, by up to about half where that atom is much the lighter. Reactants and products are each at their lowest found, and apart, from runs that aren't among those timed here. Atoms count as bonded within 1.22 times the sum of their covalent radii plus 0.1 Å, and hollows of different stacking aren't told apart.", "search": "The learned potential PET-MAD began 18 scans and 40 guesses with the bonds half made, and refined the lowest, which it also tried at 24 other places. Another learned potential climbed from 32 copies of the lowest tops. DFT tried 2 of the lowest paths, and a lower one may exist. Moves between sites and conformers are taken to be faster than the step. One calculator jumped between all these structures, which is the likely cause of any warning on its trajectory's energy.", "known_errors": ["Against 15 barriers of small molecules on Ru, Rh, Ir and NiAl, derived from measurements (three are those of functionals that match molecular beams, one of them RPBE), the mean absolute error was 0.41 eV (46% of the mean size) in rev-vdW-DF2, 0.50 (55%) in r²SCAN+rVV10, 0.35 (39%) in optB88-vdW and 0.16 (18%) in RPBE. On average rev-vdW-DF2 put the 7 from the gas 0.56 eV (77%) too low, the 5 splittings on the surface 0.29 eV (31%) too low and the 3 recombinations 0.28 eV (22%) too high. In rev-vdW-DF2, 29 differences between them of over 0.2 eV (0.87 on average) were 58% off, and 86% had the right sign. So rev-vdW-DF2 missed our pass mark (0.2 eV and 25%, with differences under 50% off and 85% right in sign). RPBE met it. Trends between faces are barely tested. No measured case had a halogen, a precursor or a large ligand, or was on Mo or a silicide.", "A random 162 steps were searched again on PET-MAD alone, about three times as hard and from another seed. In rev-vdW-DF2 its top was over 0.1 eV lower (about 14% of a typical barrier) in 24, and that much higher in 11. Only 10 of the lower ones were converged saddles that lead to the products, and those were at most 0.5 eV lower.", "As a test of the program alone, VASP made r²SCAN+rVV10 single points on the same structures for 1099 steps of smaller fragments without spin. Its barriers differed from our DFT code's by a mean 0.004 eV (0.6% of their mean size), and by at most 0.03."], "outcome": "The top is a saddle that was converged on DFT's forces, with a negative curvature along its mode. DFT relaxations from its two sides gave the structures before and after it. Those could stop at 0.05 eV/Å, so either may be a shelf and no true minimum.", "top_above_the_reactants_eV": {"rev-vdW-DF2": 1.81, "r²SCAN+rVV10": 1.75, "optB88-vdW": 1.7, "RPBE": 1.56, "range": "0.25 eV, 15% of their mean size (0.11 eV without RPBE)"}, "reaction_energy_eV": {"rev-vdW-DF2": 0.35, "r²SCAN+rVV10": 0.13, "optB88-vdW": 0.2, "RPBE": 0.31, "range": "0.22 eV, 89% of their mean size (0.22 eV without RPBE)", "signs": "agree"}, "rates": {"about": "By transition-state theory, at kT/h over the highest in free energy of the top and the two sides, with no tunnelling, diffusion or count of equivalent paths. Where two fragments meet, a constant is per site, and is to be multiplied by both coverages. The adsorbate's atoms vibrate harmonically on a rigid slab, with imaginary modes and those under 50 cm⁻¹ raised to that, which understates the entropy of what is loosely bound.", "°C": [200, 300, 400], "forward": {"rev-vdW-DF2_zero_point_change_to_the_top_eV": -0.13, "rev-vdW-DF2_prefactor_over_the_top_at_300_°C_per_s": "8.4e+13", "log10_rate_constant_per_s": {"rev-vdW-DF2": [-4.0, -0.8, 1.5], "r²SCAN+rVV10": [-3.4, -0.3, 2.0], "optB88-vdW": [-2.9, 0.1, 2.3], "RPBE": [-1.4, 1.4, 3.4], "range": [2.6, 2.2, 1.9], "range_without_RPBE": [1.1, 0.9, 0.8]}}, "backward": {"rev-vdW-DF2_zero_point_change_to_the_top_eV": -0.05, "rev-vdW-DF2_prefactor_over_the_top_at_300_°C_per_s": "1.4e+14", "log10_rate_constant_per_s": {"rev-vdW-DF2": [-0.9, 1.8, 3.7], "r²SCAN+rVV10": [-2.7, 0.4, 2.5], "optB88-vdW": [-1.4, 1.4, 3.4], "RPBE": [1.4, 3.7, 5.3], "range": [4.1, 3.3, 2.8], "range_without_RPBE": [1.8, 1.4, 1.2]}}}, "in_rev-vdW-DF2": {"apart": {"CH3CH(CH3)O*": "O to 1 Ti", "CH3CHCH3*": "C to 1 Ti", "O*": "O to 1 Ti"}, "along_the_path": {"before": {"eV_against_the_top_on_the_structures_mesh": -1.82, "parting_C5–O11_Å": 1.4, "bonded": "O to 1 Ti"}, "top": {"eV_against_the_top_on_the_structures_mesh": 0.0, "parting_C5–O11_Å": 2.3, "bonded": "O to 1 Ti"}, "after": {"eV_against_the_top_on_the_structures_mesh": -1.24, "parting_C5–O11_Å": 3.5, "bonded": "C to 1 Ti; O to 1 Ti"}}, "at_the_top": {"bonds_to_the_slab_Å": {"O11–Ti(s)": [1.69]}, "own_bonds_Å": {"C1–C5": 1.48, "C5–C7": 1.48}, "bader_charge_e": -0.76, "bader_charges_e": {"C1": 0.04, "C5": 0.07, "C7": 0.05, "O11": -0.92}, "work_function_eV": {"clean": 3.17, "with_it": 3.38}, "d_band_centre_of_the_bonded_atoms_when_clean_eV": 0.79, "moment_of_the_cell_μB": 0.71, "largest_move_of_a_slab_atom_Å": 0.57, "wavenumbers_cm-1": "277i 25 60 66 101 119 145 151 192 216 379 554 699 864 892 899 1003 1130 1147 1309 1344 1346 1403 1415 1416 1424 2858 2861 2947 2953 2977 3000 3008", "structure_Å": "C1 0.00 0.00 3.82; H2 0.54 0.77 4.39; H3 -0.25 -0.83 4.52; H4 0.68 -0.41 3.06; C5 -1.21 0.57 3.20; H6 -1.63 0.02 2.34; C7 -2.12 1.49 3.91; H8 -2.78 2.03 3.21; H9 -2.78 0.94 4.62; H10 -1.55 2.23 4.49; O11 -0.10 2.25 2.10; Ti(s) -0.08 2.29 0.42"}}, "run_times": ["a search for a fragment's poses with the learned potential PET-MAD (107 atoms): 1,323 s on 16 vCPUs (Intel Xeon).", "a search for a step's saddles with the learned potential PET-MAD (107 atoms): 1,070 s on 16 vCPUs (Intel Xeon).", "rev-vdW-DF2 search for a saddle and its ends in our DFT code, with the learned potential PET-MAD choosing the steps, 2 runs (107 atoms): 1,080 to 5,023 s each on 16 vCPUs (AMD EPYC, Intel Xeon).", "rev-vdW-DF2 relaxation of a slab in our DFT code (96 atoms): 72 s on 16 vCPUs (Intel Xeon).", "rev-vdW-DF2 single point on a slab in our DFT code, with a search for lower electronic states, 3 runs (96 to 107 atoms): 53 to 500 s each on 16 vCPUs (AMD EPYC, Intel Xeon).", "r²SCAN+rVV10 single point on a slab in our DFT code, with a search for lower electronic states (96 atoms): 141 s on 16 vCPUs (AMD EPYC).", "optB88-vdW single point on a slab in our DFT code, with a search for lower electronic states (96 atoms): 53 s on 16 vCPUs (AMD EPYC).", "RPBE single point on a slab in our DFT code, with a search for lower electronic states (96 atoms): 125 s on 16 vCPUs (Intel Xeon).", "searches for saddles and their ends with a learned potential, and not DFT (107 atoms): 28 s on one shared H100.", "r²SCAN+rVV10 single point on a slab in our DFT code, with a search for lower electronic states, 2 runs (107 atoms): 196 to 301 s each on 32 vCPUs (AMD EPYC, Intel Xeon).", "optB88-vdW single point on a slab in our DFT code, with a search for lower electronic states, 2 runs (107 atoms): 158 to 240 s each on 32 vCPUs (AMD EPYC).", "RPBE single point on a slab in our DFT code, with a search for lower electronic states, 2 runs (107 atoms): 176 to 186 s each on 32 vCPUs (AMD EPYC).", "rev-vdW-DF2 force constants of an adsorbate by finite differences in our DFT code, 4 runs (107 atoms): 642 to 1,768 s each on 16 vCPUs (AMD EPYC, Intel Xeon).", "rev-vdW-DF2 single point on a slab in our DFT code, with a search for lower electronic states (107 atoms): 264 s on 32 vCPUs (AMD EPYC)."]}